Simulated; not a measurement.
{"formula": "ZnGeO3", "space_group": "Pnma", "property": "large polarons", "method": {"name": "r²SCAN, by Fröhlich's model and Feynman's solution of it, from the band masses, the Born charges and the vibrations at Γ", "program": "dft", "known_error": "In our tests on six simple semiconductors and halides, the electrons' coupling lay within 20% of the value that follows from measurements in five (listed by Devreese, arXiv:cond-mat/0004497) and was half of it in CuCl (whose measured phonon we took from memory), and holes, edges of d or f bands and compounds of Pb, Bi or Po weren't tested."}, "notes": ["Masses are in electron masses, at the polar phonons' energy from each band edge, and α is the Fröhlich coupling. The model leaves out short-range forces, which can trap a carrier whatever its α.", "The remaining notes are on the crystal's structure and ground state.", "The gap in r²SCAN is typically 20 to 30% too narrow, by our tests."], "structure": {"cell": {"a": 5.073, "b": 7.314, "c": 4.992}, "sites": [["Zn", "4c", 0.0392, 0.25, 0.4952], ["Ge", "4a", 0, 0, 0], ["O", "4c", 0.4418, 0.25, 0.6141], ["O", "8d", 0.191, 0.5608, 0.6849]], "relaxed_in": "r²SCAN", "starting_structure": "a calculated one from the Materials Cloud three-dimensional crystals database, as copied in the data set Massive Atomic Diversity"}, "values": {"electron_frohlich_coupling": 1.74, "electron_polaron_binding_meV": 98, "electron_polaron_mass_m_e": 0.35, "hole_frohlich_coupling": null, "hole_polaron_binding_meV": null, "hole_polaron_mass_m_e": null, "mean_longitudinal_polar_phonon_meV": 55}, "ground_state": {"method": "r²SCAN", "program": "dft", "energy_above_hull_meV_per_atom": 100, "magnetic_order": "none"}, "notes_on_the_results": {"notes": ["ε∞ is 4.36 and ε₀ is too large to be sure of, and 1/ε∞ − 1/ε₀, as a mean over directions, is 0.204. The longitudinal polar modes that screen most lie between 14 and 95 meV. One mean stands for them only roughly.", "Electrons, at Γ: the conductivity mass is 0.26, and α uses ⟨√m⟩² = 0.26. Summed over the polar modes, α is 1.74, and with a mean phonon of 55 meV the length √(ħ/2mω) is 16.4 Å. The polaron is bound by 98.0 meV, and its mass is 0.35.", "Holes, at Γ: the conductivity mass is 3.1, and α uses ⟨√m⟩² = 3.8. Summed over the polar modes, α is 6.80, and with a mean phonon of 55 meV the length √(ħ/2mω) is 4.3 Å. The polaron is bound by 428 meV, and its mass is 140. With the band's anisotropy, the coupling is taken to add to the polaron's mass as α = 8.54 would in a round band. By direction and band, the masses run from about 1.2 to 7.9 or more, so one mass stands for them only roughly. The polaron's binding and mass are unsure, since so strongly coupled a carrier may well trap itself and hop, which a large polaron's model doesn't describe. None of these numbers for the holes counts as a value, since in r²SCAN another valley, or a flat stretch of the band, lies within 0.05 eV of their edge, and the model leaves that out.", "The remaining notes are on the crystal's structure and ground state.", "Another structure of this formula, one from the Materials Project in space group R-3, lies 84 meV per atom below the crystal."]}, "run_times": {"this_property": ["r²SCAN DFPT Γ-point phonons, permittivity and Born charges with their ground state (20 atoms, 90 k-points, 480-point k-mesh for the field's response in a reduced basis): 7.3 min on 16 vCPUs (AMD EPYC).", "r²SCAN single point with band energies (20 atoms, 72 k-points, bands at 56 k-points): 6 s on 16 vCPUs (AMD EPYC).", "r²SCAN single point with band energies, 3 runs (20 atoms, 72 k-points, bands at 13 k-points): 14 to 17 s each on 4 vCPUs (Intel Xeon), summing to 48 s.", "Together these used 2.0 vCPU-hours."]}}